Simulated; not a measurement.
{"formula": "LiSr3RuO6", "space_group": "R-3c", "property": "dielectric response", "method": {"name": "r²SCAN finite displacements for the vibrations and the Born charges, by forces and Berry phases, and HSE06 perturbation theory for the electronic permittivity, at 0 K, in its magnetic order", "program": "dft", "known_error": "In our tests of this method on magnetic insulators in which HSE06 gave a value, most of them with a U, the electronic permittivity was typically 5% from the measured one (12 crystals, whose mean errors reached 10%), and the static one typically 7% (15, many measured at room temperature, whose mean errors reached 21%), but no tested crystal had a moment on a 4d or 5d metal."}, "notes": ["Perturbation theory here doesn't take r²SCAN with spin, so the electronic permittivity is HSE06's, on the same structure.", "The indices and the reflectance, at normal incidence, hold well below the gap and above the vibrations, and the polarisability is by Clausius and Mossotti's relation. A single permittivity is a mean over directions, and the single index and the reflectance follow from the mean electronic permittivity. The principal indices are listed lowest first, and the birefringence is their spread.", "Tensors have x along a and y in the plane of a and b, and a Born tensor is that of the atom at its site's listed position, with a row for each direction of the field.", "The listed frequencies are harmonic, at Γ and transverse, with each degenerate set given once. Stability away from Γ wasn't calculated.", "The remaining notes are on the crystal's structure and ground state.", "r²SCAN can choose the wrong magnetic order, or give one to a crystal that really has none."], "caution": "The crystal's structure or ground state is in some doubt; see the notes after the results.", "values": {"static_permittivity": 15.5, "electronic_permittivity": 4.23, "ionic_permittivity": 11.3, "refractive_index": 2.06, "principal_refractive_indices": [2.051, 2.061, 2.061], "birefringence": 0.01, "reflectance_below_the_gap": 0.12, "electronic_polarisability_Å3_per_formula_unit": 18.4, "static_permittivity_tensor": [[15.0, 0, 0], [0, 15.0, 0], [0, 0, 16.5]], "electronic_permittivity_tensor": [[4.25, 0, 0], [0, 4.25, 0], [0, 0, 4.21]], "born_charges_e": [{"site": "Li", "mean": 0.97, "tensor": [[0.59, 0, 0], [0, 0.59, 0], [0, 0, 1.74]]}, {"site": "Sr", "mean": 2.64, "tensor": [[2.68, 0, 0], [0, 2.92, 0.52], [0, 0.46, 2.33]]}, {"site": "Ru", "mean": 5.33, "tensor": [[5.32, 0.1, 0], [-0.1, 5.32, 0], [0, 0, 5.35]]}, {"site": "O", "mean": -2.37, "tensor": [[-1.94, 0.63, -0.43], [0.49, -2.83, 0.93], [-0.46, 0.98, -2.35]]}], "infrared_active_frequencies_cm-1": [111, 114, 135, 163, 177, 204, 216, 238, 262, 287, 335, 364, 400, 417, 499, 507, 560], "permittivity_that_each_adds": [0.0, 0.0, 0.18, 0.02, 1.05, 3.31, 0.05, 3.33, 0.04, 0.04, 0.79, 0.13, 0.46, 0.0, 0.44, 0.72, 0.7], "other_optical_frequencies_cm-1": [119, 121, 124, 138, 150, 167, 186, 193, 195, 195, 199, 217, 258, 293, 297, 373, 382, 403, 414, 436, 539, 563, 580, 665, 679], "highest_polar_longitudinal_frequency_cm-1": 687}, "structure": {"cell": {"a": 9.643, "c": 11.088}, "sites": [["Li", "6a", 0, 0, 0.25], ["Sr", "18e", 0.3587, 0, 0.25], ["Ru", "6b", 0, 0, 0], ["O", "36f", 0.0216, 0.1739, 0.395]], "relaxed_in": "r²SCAN", "starting_structure": "a calculated one from the Materials Project"}, "ground_state": {"method": "r²SCAN", "program": "dft", "energy_above_hull_meV_per_atom": 0, "magnetic_order": "antiferromagnetic"}, "notes_on_the_results": {"notes": ["Of the 11.3 that the ions add to the mean permittivity, 3.33 comes from the vibration at 238 cm⁻¹ (kinetic energy 45% O, 44% Li and 11% Sr), 3.31 from that at 204 cm⁻¹ (41% Sr, 35% O and 15% Li) and 1.05 from that at 177 cm⁻¹ (43% Ru, 29% O, 17% Li and 11% Sr). The lowest vibration that adds 0.1 or more is at 135 cm⁻¹ (50% Sr, 29% Ru, 10% Li and 10% O), and adds 0.18. The polar vibrations' mean frequency, weighted by what each adds and taken over inverse squares, is 236 cm⁻¹.", "The lowest optical vibration's kinetic energy is 78% Sr and 15% Ru, and the highest one's 100% O.", "The structure's symmetry forbids piezoelectricity.", "For comparison, the crystal was relaxed again and calculated wholly in PBEsol, with a U of 3.5 eV on Ru. Its volume there is 2.0% smaller. Its gap on the k-mesh is then 1.62 eV. That gives a mean electronic permittivity of 5.23 and a static one of 16.5, with the lowest vibration at 111 cm⁻¹. That relaxation, and any run in PBEsol with phonons or Berry phases, count in this record's times, but not in its values.", "The remaining notes are on the crystal's structure and ground state.", "Without a U, the gap in r²SCAN of a compound with moments on an open d shell can be several times too narrow.", "The ground state leaves out spin–orbit coupling, which is strong on Ru, and can change or remove the moments, and with them the order and any gap."]}, "run_times": {"this_property": ["r²SCAN finite-difference Γ-point phonons with their ground state (22 atoms, 54 k-points, spin-polarised): 4.2 min on 16 vCPUs (AMD EPYC).", "r²SCAN single point with Berry-phase polarisation, 13 runs (22 atoms, 5×5×5 k-mesh, spin-polarised): 7 to 41 s each on 16 vCPUs (AMD EPYC), summing to 7.0 min.", "HSE06 single point (22 atoms, 3×3×3 k-mesh, spin-polarised): 30 s on 16 vCPUs (AMD EPYC).", "HSE06 DFPT permittivity and Born charges with their ground state (22 atoms, 3×3×3 k-mesh, further k-points of its own for the field's response, spin-polarised): 3.4 min on 32 vCPUs (AMD EPYC).", "PBEsol+U single point (22 atoms, 32 k-points, spin-polarised): 12 s on 4 vCPUs (Intel Xeon).", "PBEsol+U single point (22 atoms, 128 k-points, spin-polarised): 11 s on 16 vCPUs (AMD EPYC).", "PBEsol+U relaxation (22 atoms, 32 k-points, spin-polarised, 6 steps): 11 s on 16 vCPUs (AMD EPYC).", "PBEsol+U single point with band energies, 3 runs (22 atoms, 128 k-points, spin-polarised): from 15 s (bands at 38 k-points) to 22 s (bands at 67 k-points) on 16 vCPUs (AMD EPYC), summing to 56 s.", "PBEsol+U DFPT Γ-point phonons, permittivity and Born charges with their ground state (22 atoms, 54 k-points, further k-points of its own for the field's response, spin-polarised): 1.8 min on 16 vCPUs (AMD EPYC).", "Together these used 5.8 vCPU-hours."]}}